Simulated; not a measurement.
{"material": "amorphous Fe₇₀P₂₁Cr₉", "nominal_atomic_percent": {"Cr": 9.0, "Fe": 70.0, "P": 21.0}, "how_its_cells_were_made": "The learned potential PET-OMat-S 1.0 cooled 4 melts of about 100 atoms (starting temperature 1400 to 1800 K) at 16 to 19 K/ps, with its pressure corrected to DFT's, to 45% of their starting temperature, and then to 300 K in a few ps. VASP, in r²SCAN at one k-point, with collinear spin from a ferromagnetic start, then relaxed each glass's atoms and volume at 0 K. So fast a quench leaves more disorder than a real glass has, and the composition may really crystallise or unmix.", "cell": "Number 1 of 4. One cell's values scatter about the glass's.", "atoms_in_the_cell": {"Cr": 9, "Fe": 68, "P": 20}, "structure": {"method": "A learned potential's quench, relaxed in r²SCAN by VASP.", "cubic_cell_side_angstrom": 10.55, "positions_angstrom": {"Cr": [[8.59, 4.41, 7.79], [3.74, 2.13, 1.55], [7.34, 3.4, 1.49], [1.06, 3.0, 2.14], [9.46, 8.87, 5.14], [0.66, 2.29, 4.92], [7.15, 2.15, 6.98], [5.83, 8.86, 2.87], [6.07, 8.92, 7.88]], "Fe": [[7.77, 8.2, 1.14], [2.4, 6.5, 5.68], [8.74, 3.44, 5.42], [8.17, 6.35, 5.79], [3.75, 0.41, 10.09], [4.56, 2.65, 6.12], [8.97, 2.03, 2.96], [10.1, 0.74, 9.31], [4.64, 7.15, 0.96], [1.79, 2.42, 7.37], [2.89, 0.63, 5.89], [4.15, 4.8, 7.3], [0.42, 0.12, 6.41], [10.01, 7.3, 0.1], [3.18, 2.85, 3.95], [5.98, 5.73, 2.27], [0.99, 5.2, 0.06], [8.69, 0.91, 5.12], [8.12, 9.27, 9.47], [0.18, 4.56, 6.28], [8.45, 9.94, 2.74], [4.56, 4.88, 4.49], [8.15, 7.36, 3.42], [4.93, 4.35, 0.4], [6.4, 4.29, 5.93], [8.11, 2.7, 9.49], [1.83, 5.09, 7.98], [9.72, 2.1, 7.18], [4.22, 8.78, 5.72], [6.66, 2.51, 4.29], [5.27, 6.77, 6.31], [3.5, 2.98, 9.08], [1.54, 1.91, 10.24], [2.05, 8.76, 7.13], [5.85, 9.93, 0.39], [4.63, 0.92, 4.0], [5.2, 6.46, 8.89], [1.48, 8.76, 4.82], [4.92, 1.36, 8.17], [0.02, 0.65, 1.6], [6.92, 8.71, 5.38], [3.61, 9.32, 1.49], [3.83, 7.18, 3.57], [8.51, 10.51, 7.31], [3.24, 5.76, 9.9], [5.91, 3.65, 8.59], [3.15, 5.25, 2.14], [10.34, 9.03, 8.36], [6.23, 1.06, 2.11], [9.2, 4.67, 10.51], [3.64, 8.5, 9.6], [2.07, 7.31, 1.06], [1.44, 7.32, 9.15], [5.79, 1.99, 10.43], [10.47, 5.77, 2.19], [0.18, 3.39, 8.93], [10.31, 6.44, 4.56], [1.37, 9.4, 10.47], [7.79, 4.89, 3.76], [10.43, 8.32, 2.53], [1.9, 0.29, 8.45], [8.13, 0.79, 0.63], [8.25, 6.9, 8.89], [2.12, 0.69, 3.43], [0.09, 7.09, 6.82], [1.69, 4.81, 4.04], [5.74, 0.3, 6.09], [6.92, 5.36, 10.2]], "P": [[6.7, 5.63, 7.65], [7.06, 0.71, 8.99], [0.0, 0.05, 3.86], [6.09, 6.78, 4.28], [3.95, 9.98, 7.68], [5.23, 3.49, 2.7], [2.15, 0.48, 1.28], [8.22, 5.92, 1.56], [1.62, 6.96, 3.3], [6.81, 0.12, 4.1], [8.39, 8.27, 7.15], [9.81, 2.51, 0.54], [3.36, 6.95, 7.78], [2.63, 3.8, 0.44], [10.08, 4.05, 3.68], [10.29, 5.72, 8.71], [3.44, 9.53, 3.77], [9.68, 9.52, 0.53], [2.58, 4.01, 5.9], [6.27, 7.92, 10.03]]}}, "density": {"method": "The volume that VASP's r²SCAN gave after the learned potential's quench.", "known_error": "Against 31 measured amorphous metals it was 3% high on average, and its root-mean-square error in a change was 9%.", "g_per_cm3": 6.91}}